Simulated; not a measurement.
{"formula": "BaAu2O4", "space_group": "I4_1/a", "property": "point defect", "of": {"defect": "interstitial H"}, "method": {"name": "DD-RSH-CAM supercell at one k-point, with the atoms held where r²SCAN left them after a search in PBEsol, and corrected for its size", "program": "VASP 6.6.1, with our DFT code for the band gap and the permittivities, and pydefect 0.10.1 for the correction", "known_error": "This sort of defect wasn't checked systematically, but donors' levels deeper than 0.1 eV were 0.4 eV from measured ones on average, and anion vacancies' 0.2 eV."}, "notes": ["Charges from +1 to −1 were calculated, in a supercell of 70 atoms whose images lie 10.3 Å apart. There, at one mean-value k-point, away from Γ, VASP relaxed twelve defect structures with PBEsol, and then, with r²SCAN, the best at each charge that the defect held. A relaxation stops, often at its first step in the second functional, once it is predicted to gain under 4 meV more in the first or 8 meV in the second, and that gain is counted. One that runs out of steps may have up to 50 meV left. The size correction (after Kumagai and Oba) uses a static permittivity of 9.5 to 11.4 by axis.", "Only its likeliest places were calculated, so a lower one may have been missed. Only the nearest neighbours are listed, so longer bonds may be left out.", "The remaining notes are on the crystal's structure and ground state.", "In our tests on compounds of Rh, Ir, Pd, Pt or Au with oxygen or a halogen, the gap in r²SCAN was typically 30 to 50% narrower than HSE06's, which may itself be too wide."], "caution": "Some of these results are doubtful; see the notes after them.", "structure": {"origin_choice": 2, "cell": {"a": 6.472, "c": 10.27}, "sites": [["Ba", "4a", 0, 0.25, 0.125], ["Au", "8d", 0, 0, 0.5], ["O", "16f", 0.1491, 0.0153, 0.3291]], "relaxed_in": "r²SCAN", "starting_structure": "a measured one from the Crystallography Open Database"}, "values": {"host_band_gap_eV": 4.07, "stable_charges": [1, -1], "transition_levels": [{"charges": "+1/-1", "above_valence_band_eV": 2.77, "below_conduction_band_eV": 1.3}]}, "ground_state": {"method": "r²SCAN", "program": "our DFT code", "energy_above_hull_meV_per_atom": 0, "magnetic_order": "none"}, "notes_on_the_results": {"notes": ["VASP then ran DD-RSH-CAM on three of the defect's structures and on the perfect cell, with the atoms held. Those are the states that were stable in r²SCAN or might become so, and the hybrid hasn't tested any other charge. The valence-band top is the perfect cell's highest level, moved by r²SCAN's step from its k-point to the true top, and the gap of 4.1 eV is DD-RSH-CAM's by our DFT code. These values leave out spin–orbit coupling, which narrows the ground state's gap by 0.09 eV. DD-RSH-CAM's share of exact exchange falls from 100% at short range to 17% at long range, which is the inverse of the crystal's electronic permittivity, and is half way between at 0.4 Å. Where a band edge is made of d levels whose shell isn't full, DD-RSH-CAM's gap can be far too wide: by 1 to 3 eV in the monoxides from MnO to NiO (Liu et al., 2020, J. Phys.: Condens. Matter 32, 015502). In our tests it is 0.7 eV too wide in TiO₂, whose shell is empty, and in LiCoO₂, whose cobalt has no moment, it is 6.5 eV where HSE06 gives 4.2.", "As the Fermi level rises through the gap, the defect's charge goes from +1 to −1. (+1/−1) lies 2.77 eV above the valence-band top and 1.30 eV below the conduction-band bottom. It takes more than one electron at once (negative U), and there the charge 0 lies 0.28 eV higher.", "Counting from the valence-band top, the study from r²SCAN's energies, in HSE06's gap of 3.1 eV, has (+1/−1) at 2.10 eV. That puts (+1/−1) 1.00 eV below HSE06's conduction-band bottom.", "At a charge of +1, it has 1 O at 0.99 Å. At a charge of −1, it has 1 O at 1.03 Å, and 2 O atoms have moved 0.6 to 0.7 Å away from it.", "At a charge of 0, DD-RSH-CAM leaves a force of 1.4 eV/Å, net of any in the perfect cell, on an atom of a localised state that misses being stable by 0.28 eV, so that state might gain up to some tenths of an eV by relaxing."]}, "run_times": {"this_property": ["Our DFT code, r²SCAN DFPT permittivity and Born charges with their ground state (14 atoms, 75 k-points, further k-points of its own for the field's response): 25 s on 4 vCPUs (Intel Xeon 6975P-C).", "Our DFT code, RPA@r²SCAN dielectric matrix at one q-point with its ground state (14 atoms, 4 k-points, 897 empty bands, 150 eV screening cutoff): 21 s on 16 vCPUs (Intel Xeon).", "Our DFT code, DD-RSH-CAM single point (14 atoms, 4×4×4 k-mesh): 48 s on 16 vCPUs (Intel Xeon).", "Our DFT code, DD-RSH-CAM's screened stand-in single point with band energies, 2 runs (14 atoms, 4×4×4 k-mesh): 68 s (bands at 1 k-point) and 1.8 min (bands at 2 k-points) on 16 vCPUs (Intel Xeon).", "Our DFT code, r²SCAN single point (14 atoms, 4×4×4 k-mesh): 10 s on 4 vCPUs (AMD EPYC).", "Our DFT code, HSE06 single point with band energies (14 atoms, 4×4×4 k-mesh, bands at 2 k-points): 59 s on 16 vCPUs (AMD EPYC).", "Our DFT code, r²SCAN single point with band energies (14 atoms, 5×5×5 k-mesh, bands at 4 k-points): 13 s on 4 vCPUs (AMD EPYC).", "Our DFT code, r²SCAN DFPT Γ-point phonons, permittivity and Born charges with their ground state (14 atoms, 75 k-points, further k-points of its own for the field's response): 1.7 min on 4 vCPUs (Intel Xeon Platinum 8375C).", "pydefect, finite-size charge corrections, 14 runs: 2 to 4 s each on 4 vCPUs (AMD EPYC), summing to 34 s.", "Its runs, timed or not, include those on the perfect crystal, and the semilocal search for the defect's structures."]}}